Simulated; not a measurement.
{"formula": "Ru2Si", "space_group": "Pnma", "property": "pair of antisites", "of": {"defect": "Ru and Si on each other's sites", "charge": 0}, "method": {"name": "r²SCAN supercell, relaxed in a fixed cell", "program": "dft", "known_error": "It wasn't checked against measurement; in seven tests a larger cell changed it by up to 0.34 eV, and may change it by more where the two atoms aren't neighbours or leave their sites."}, "notes": ["Two nearby atoms of unlike elements, from among Ru and Si, were exchanged in a supercell of 72 atoms that repeats every 9.9 Å, and all atoms were relaxed in the fixed cell.", "An element's sites are numbered in the order in which the structure lists them."], "values": {"energy_to_exchange_two_nearby_atoms_eV": 1.59}, "structure": {"cell": {"a": 5.262, "b": 4.004, "c": 7.395}, "sites": [["Ru", "4c", 0.0142, 0.25, 0.2124], ["Ru", "4c", 0.1671, 0.25, 0.5651], ["Si", "4c", 0.2001, 0.25, 0.9022]], "relaxed_in": "r²SCAN", "starting_structure": "a calculated one from the Materials Project"}, "ground_state": {"method": "r²SCAN", "program": "dft", "energy_above_hull_meV_per_atom": 39, "magnetic_order": "none"}, "notes_on_the_results": {"notes": ["The cheapest pair is Ru1–Si (2.45 Å), whose exchange takes 1.59 eV.", "The mean distance to the atoms that were nearest to each site goes from 2.58 to 2.62 Å with Si on Ru1's site (4 Ru and 2 Si, which end at 2.48 to 2.79 Å) and from 2.46 to 2.53 Å with Ru on Si's site (1 Si and 6 Ru, which end at 2.48 to 2.63 Å). The only distance that shortens by 0.4 Å or more, to under 3.6 Å, is Ru–Ru, from 3.79 to 3.36 Å.", "A learned potential (PET-OMat) gave DFT its first guesses, and found no other low minimum by pushing the atoms around this pair, leaving aside any in which it goes back. Also relaxed: Ru2–Si (2.50 Å), 0.10 eV higher; Ru1–Si (2.49 Å), 0.39 eV higher; Ru2–Si (2.47 Å), 0.46 eV higher; Ru2–Si (2.44 Å), 0.49 eV higher. Part of that comparison is only on the relaxation's coarser k-points."]}, "run_times": {"this_property": ["The learned potential PET-OMat, relaxations of a supercell with an antisite pair (72 atoms, 5 defect positions): 32 s on 16 vCPUs (AMD EPYC).", "r²SCAN relaxation in a fixed cell, 6 runs (72 atoms, 18 k-points): from 69 s (5 steps) to 1.7 min (6 steps) on 16 vCPUs (AMD EPYC), summing to 8.6 min.", "r²SCAN single point, 13 runs: from 53 s (12 atoms, 1,080 k-points) to 6.9 min (72 atoms, 180 k-points) on 16 vCPUs, summing to 35 min.", "r²SCAN single point (12 atoms, 108 k-points): 22 s on 4 vCPUs (AMD EPYC).", "Together these used 12 vCPU-hours.", "Its runs, timed or not, include those on the perfect crystal."]}}